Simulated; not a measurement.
{"material": "ZrO2 with Lu on 3.12% of the cation sites and Ta on 3.12% of the cation sites, stress-free", "wanted": "its permittivity, stiffness and piezoelectric constants", "series": ["Fluorite oxides with 1 Lu on cation sites and 1 Ta on cation sites, in a cell of 32 formula units, stress-free: the host changes", "ZrO2 with 1 X on cation sites and 1 Ta on cation sites, in a cell of 32 formula units, stress-free: the element X changes", "ZrO2 with n Lu on cation sites and n Ta on cation sites, in a cell of 32 formula units, stress-free: the number n changes"], "method": "Plane-wave PAW DFT in our DFT code, at 0 K, in a neutral periodic cell of 32 formula units, Zr30LuTaO64, with a smooth cutoff centred at 570 eV (510 in HSE06). Structures were searched with the learned potential PET-MAD, and relaxed on the forces of r²SCAN+rVV10. The cations are in one fixed quasi-random arrangement. The search for the tetragonal phase leans against forms in which Hf and Zr lose their eighth bond, so such a form can lie lower. The cell's edges are relaxed and its angles held, but for the monoclinic one. Values in r²SCAN, PBEsol, LDA and HSE06 are each relaxed again in that functional, on its own lattice. Gaps are between the last filled and the first empty level on four k-points that include Γ, after a search for lower electronic states. Optical permittivities and Born charges are by perturbation theory, on k-points that our DFT code refines. The ions' harmonic response, the stiffness and the Berry phases are by finite differences on the k-point (¼, ¼, ¼), and in HSE06 on those four points.", "definitions": "Permittivities are relative and at fixed strain, stiffnesses are at fixed field, and piezoelectric constants are the proper ones. All are those of one domain, with no part from moving walls, hopping defects or a change of phase. Axes 1, 2 and 3 are x, y and z, which lie along or near each cell's a, b and c. In the polar phase a is the long axis, and c points along the polarisation as counted from the fluorite structure. The tetragonal phase has a cell like the fluorite's, and its fourfold axis is that of its largest shift, which is usually a. d33f is along c, with the plane across it clamped. A mean is a third of the trace. The effective polar frequency is that at which one vibration with all the Born charges' strength would give the ions' part of the permittivity. The shifts are means along axis 3, for a field or a strain along it, and linearity is tested only there. Coordinations are Hoppe's effective ones.", "known_errors": ["Mean errors of r²SCAN+rVV10 against measurements at room temperature, with marks that were set beforehand: monoclinic and polar fluorites' static permittivity, 17% on 4 values (mark 25%); bulk yttria-stabilised zirconia's static permittivity, 21% on 4 values (mark 20%) and 44% on 1 change with doping, which misses; doped tetragonal and cubic films' static permittivity, 41% on 6 values (mark 25%), which misses; yttria-stabilised zirconia's optical permittivity, 9% on 1 value (mark 10%).", "For HfO2 and its alloys alone, the sizes were off by these amounts: static permittivity −31 to +145% (8 values).", "For ZrO2 and its alloys alone, the sizes were off by these amounts: static permittivity −11 to +27% (6 values); optical permittivity +9% (1 value).", "Laboratories differ by up to about half on these permittivities. Stiffnesses, piezoelectric constants, strained films and uncompensated vacancies weren't checked against measurements.", "Against denser k-meshes, in one or two doped cells, the semilocal permittivities, stiffnesses and e33 moved by 0.2% at most, and the shears' e by under 2%, but the one k-point splits tetragonal HfO2's two equal principal values by up to 6%.", "In 16 polar cells VASP, along our DFT code's patterns of shifts, differed on average by 2.9% in the ions' part of ε33, 3.7% in e33 and 0.6% in C33.", "In 3 doped hafnias, the standard deviation between two or three quasi-random arrangements was 0 to 2% in the monoclinic phase's mean static permittivity, 1 to 5% in the polar one's, 18 to 39% in the tetragonal one's and 7 to 43% in e33.", "In 5 doped zirconias, the standard deviation between two or three quasi-random arrangements was 0 to 1% in the monoclinic phase's mean static permittivity, 1 to 10% in the polar one's, 2 to 7% in the tetragonal one's and 3 to 32% in e33."], "doubts": ["Some of these results are doubtful; see the notes after them."], "phases": {"polar orthorhombic (Pca2₁)": {"mean_static_permittivity": {"r²SCAN+rVV10": 25.0, "r²SCAN": 25.9, "PBEsol": 26.4, "LDA": 24.5, "HSE06": 24.9}, "static_permittivity_11_22_33": {"r²SCAN+rVV10": [21.5, 27.0, 26.6], "r²SCAN": [22.0, 28.2, 27.6], "PBEsol": [22.8, 29.0, 27.3], "LDA": [21.4, 26.9, 25.4], "HSE06": [21.1, 27.0, 26.5]}, "mean_optical_permittivity": {"r²SCAN+rVV10": 5.06, "r²SCAN": 5.03, "PBEsol": 5.52, "LDA": 5.5, "HSE06": 4.68}, "e33_C_per_m2": {"r²SCAN+rVV10": -1.65, "r²SCAN": -1.49, "PBEsol": -1.54, "LDA": -1.75, "HSE06": -1.42}, "e31_C_per_m2": {"r²SCAN+rVV10": -1.75, "r²SCAN": -2.05, "PBEsol": -1.64, "LDA": -1.26, "HSE06": -2.13}, "e32_C_per_m2": {"r²SCAN+rVV10": -1.88, "r²SCAN": -1.88, "PBEsol": -1.77, "LDA": -1.68, "HSE06": -1.79}, "e15_C_per_m2": {"r²SCAN+rVV10": -0.26, "r²SCAN": -0.32, "PBEsol": -0.26, "LDA": -0.19, "HSE06": -0.34}, "e24_C_per_m2": {"r²SCAN+rVV10": 0.74, "r²SCAN": 0.74, "PBEsol": 0.78, "LDA": 0.78, "HSE06": 0.65}, "d33_pm_per_V": {"r²SCAN+rVV10": -2.6, "r²SCAN": -1.9, "PBEsol": -2.5, "LDA": -3.4, "HSE06": -1.6}, "d31_pm_per_V": {"r²SCAN+rVV10": -2.8, "r²SCAN": -4.3, "PBEsol": -2.6, "LDA": -0.9, "HSE06": -4.8}, "d32_pm_per_V": {"r²SCAN+rVV10": -3.0, "r²SCAN": -2.8, "PBEsol": -2.9, "LDA": -2.7, "HSE06": -2.4}, "d15_pm_per_V": {"r²SCAN+rVV10": -2.9, "r²SCAN": -3.8, "PBEsol": -3.1, "LDA": -2.0, "HSE06": -4.1}, "d24_pm_per_V": {"r²SCAN+rVV10": 8.4, "r²SCAN": 8.7, "PBEsol": 9.6, "LDA": 9.0, "HSE06": 7.3}, "d33f_pm_per_V": {"r²SCAN+rVV10": -4.45, "r²SCAN": -3.95, "PBEsol": -4.28, "LDA": -4.73, "HSE06": -3.62}, "C11_C22_C33_GPa": {"r²SCAN+rVV10": [372, 386, 372], "r²SCAN": [347, 385, 377], "PBEsol": [361, 373, 361], "LDA": [400, 392, 371], "HSE06": [344, 400, 393]}, "C23_C13_C12_GPa": {"r²SCAN+rVV10": [125, 109, 145], "r²SCAN": [125, 100, 133], "PBEsol": [125, 111, 144], "LDA": [133, 128, 165], "HSE06": [129, 98, 131]}, "C44_C55_C66_GPa": {"r²SCAN+rVV10": [87, 89, 126], "r²SCAN": [86, 83, 120], "PBEsol": [81, 84, 120], "LDA": [87, 93, 130], "HSE06": [89, 82, 121]}, "Hill_bulk_and_shear_moduli_GPa": {"r²SCAN+rVV10": [210, 109], "r²SCAN": [202, 106], "PBEsol": [206, 103], "LDA": [223, 110], "HSE06": [205, 108]}, "gap_eV": {"r²SCAN+rVV10": 4.13, "r²SCAN": 4.14, "PBEsol": 3.63, "LDA": 3.62, "HSE06": 5.31}, "lattice_constants_A": {"r²SCAN+rVV10": [5.27, 5.06, 5.083], "r²SCAN": [5.286, 5.072, 5.098], "PBEsol": [5.257, 5.051, 5.072], "LDA": [5.213, 5.016, 5.031], "HSE06": [5.27, 5.058, 5.085]}, "what_explains_them_in_r²SCAN+rVV10": {"volume_per_cation_site_A3": 33.89, "density_g_per_cm3": 6.303, "by_element": {"Lu": {"coordination": 6.8, "bond_A": 2.23, "bader_charge_e": 2.22, "mean_born_charge_e": 3.95, "shift_against_O_pm_per_MV_per_cm": 0.85, "shift_against_O_pm_per_percent_of_strain": -1.44}, "Zr": {"coordination": 6.7, "bond_A": 2.146, "bader_charge_e": 2.69, "mean_born_charge_e": 5.38, "shift_against_O_pm_per_MV_per_cm": 0.88, "shift_against_O_pm_per_percent_of_strain": -1.2}, "Ta": {"coordination": 6.6, "bond_A": 2.045, "bader_charge_e": 3.04, "mean_born_charge_e": 6.31, "shift_against_O_pm_per_MV_per_cm": 0.76, "shift_against_O_pm_per_percent_of_strain": -1.06}, "O": {"coordination": 3.4, "bond_A": 2.142, "bader_charge_e": -1.34, "mean_born_charge_e": -2.68}}, "largest_shear_stress_that_the_held_shape_leaves_GPa": 0.2, "anions'_mean_polar_shift_A": 0.288, "effective_polar_frequency_per_cm": 305, "ions'_part_of_the_permittivity_33": {"linear": 21.6, "between fields of ±1 MV/cm": 21.6}, "with_the_ions_clamped": {"e33_C_per_m2": 0.66, "C33_GPa": 423}, "ions'_part_of_e33_C_per_m2": {"linear": -2.31, "between strains of ±0.5%": -2.32}}}, "tetragonal (P4₂/nmc)": {"mean_static_permittivity": {"r²SCAN+rVV10": 56.5, "r²SCAN": 74.7, "PBEsol": 59.5, "LDA": 42.3, "HSE06": 87.7}, "static_permittivity's_principal_values": {"r²SCAN+rVV10": [19.0, 73.0, 77.6], "r²SCAN": [19.4, 92.5, 112.2], "PBEsol": [20.3, 76.5, 81.7], "LDA": [21.1, 51.0, 55.0], "HSE06": [22.2, 97.3, 143.8]}, "mean_optical_permittivity": {"r²SCAN+rVV10": 5.09, "r²SCAN": 5.06, "PBEsol": 5.57, "LDA": 5.59, "HSE06": 4.73}, "Hill_bulk_and_shear_moduli_GPa": {"r²SCAN+rVV10": [193, 67]}, "gap_eV": {"r²SCAN+rVV10": 4.26, "r²SCAN": 4.32, "PBEsol": 3.79, "LDA": 3.68, "HSE06": 5.61}, "lattice_constants_A": {"r²SCAN+rVV10": [5.203, 5.085, 5.081], "r²SCAN": [5.229, 5.095, 5.093], "PBEsol": [5.181, 5.073, 5.069], "LDA": [5.111, 5.036, 5.031], "HSE06": [5.206, 5.079, 5.076]}, "share_of_Hf_and_Zr_with_eight_bonds_of_those_that_vacancies_allow": {"r²SCAN+rVV10": 1.0, "r²SCAN": 1.0, "PBEsol": 1.0, "LDA": 1.0, "HSE06": 1.0}, "what_explains_them_in_r²SCAN+rVV10": {"volume_per_cation_site_A3": 33.61, "density_g_per_cm3": 6.356, "by_element": {"Lu": {"coordination": 7.5, "bond_A": 2.266, "bader_charge_e": 2.23, "mean_born_charge_e": 3.97, "shift_against_O_pm_per_MV_per_cm": 2.35}, "Zr": {"coordination": 6.7, "bond_A": 2.155, "bader_charge_e": 2.7, "mean_born_charge_e": 5.45, "shift_against_O_pm_per_MV_per_cm": 2.7}, "Ta": {"coordination": 4.4, "bond_A": 1.94, "bader_charge_e": 3.0, "mean_born_charge_e": 6.16, "shift_against_O_pm_per_MV_per_cm": 5.32}, "O": {"coordination": 3.3, "bond_A": 2.15, "bader_charge_e": -1.35, "mean_born_charge_e": -2.71}}, "anions'_mean_tetragonal_shift_along_a_b_c_A": [0.26, 0.04, 0.01], "effective_polar_frequency_per_cm": 192, "ions'_part_of_the_permittivity_33": {"linear": 70.7, "between fields of ±1 MV/cm": 69.5}}}, "monoclinic (P2₁/c)": {"mean_static_permittivity": {"r²SCAN+rVV10": 19.9, "r²SCAN": 20.2, "PBEsol": 20.7, "LDA": 19.6, "HSE06": 19.4}, "static_permittivity's_principal_values": {"r²SCAN+rVV10": [16.1, 20.9, 22.6], "r²SCAN": [16.5, 21.2, 22.9], "PBEsol": [16.9, 21.6, 23.7], "LDA": [15.9, 20.4, 22.4], "HSE06": [16.2, 20.1, 21.8]}, "mean_optical_permittivity": {"r²SCAN+rVV10": 4.9, "r²SCAN": 4.86, "PBEsol": 5.31, "LDA": 5.31, "HSE06": 4.51}, "Hill_bulk_and_shear_moduli_GPa": {"r²SCAN+rVV10": [167, 93]}, "gap_eV": {"r²SCAN+rVV10": 4.04, "r²SCAN": 4.02, "PBEsol": 3.49, "LDA": 3.51, "HSE06": 5.16}, "lattice_constants_A": {"r²SCAN+rVV10": [5.286, 5.127, 5.231], "r²SCAN": [5.329, 5.153, 5.224], "PBEsol": [5.295, 5.128, 5.21], "LDA": [5.238, 5.084, 5.181], "HSE06": [5.325, 5.151, 5.197]}, "what_explains_them_in_r²SCAN+rVV10": {"angles_deg": [90.0, 90.0, 99.1], "volume_per_cation_site_A3": 34.99, "density_g_per_cm3": 6.104, "by_element": {"Lu": {"coordination": 6.8, "bond_A": 2.223, "bader_charge_e": 2.21, "mean_born_charge_e": 3.89, "shift_against_O_pm_per_MV_per_cm": 0.48}, "Zr": {"coordination": 6.7, "bond_A": 2.142, "bader_charge_e": 2.68, "mean_born_charge_e": 5.31, "shift_against_O_pm_per_MV_per_cm": 0.57}, "Ta": {"coordination": 6.6, "bond_A": 2.046, "bader_charge_e": 3.03, "mean_born_charge_e": 6.29, "shift_against_O_pm_per_MV_per_cm": 0.6}, "O": {"coordination": 3.4, "bond_A": 2.14, "bader_charge_e": -1.34, "mean_born_charge_e": -2.65}}, "largest_shear_stress_that_the_held_shape_leaves_GPa": 0.3, "effective_polar_frequency_per_cm": 347, "ions'_part_of_the_permittivity_33": {"linear": 15.9, "between fields of ±1 MV/cm": 15.9}}}}, "changes": {"from": "ZrO2, stress-free", "the polar phase's mean static permittivity": {"r²SCAN+rVV10": 0.0, "r²SCAN": 0.1, "PBEsol": 0.0, "LDA": 0.0, "HSE06": 0.1, "methods_agree_on_the_sign": "too close to tell"}, "the polar phase's e33, in C/m²": {"r²SCAN+rVV10": 0.01, "r²SCAN": -0.01, "PBEsol": 0.02, "LDA": 0.03, "HSE06": -0.01, "methods_agree_on_the_sign": "too close to tell"}, "the polar phase's d33 with its plane clamped, in pm/V": {"r²SCAN+rVV10": -0.02, "r²SCAN": -0.05, "PBEsol": 0.01, "LDA": 0.03, "HSE06": -0.06, "methods_agree_on_the_sign": "too close to tell"}, "the tetragonal phase's mean static permittivity": {"r²SCAN+rVV10": 7.8, "r²SCAN": 17.9, "PBEsol": 8.0, "LDA": 2.1, "HSE06": 35.4, "methods_agree_on_the_sign": "yes"}, "the monoclinic phase's mean static permittivity": {"r²SCAN+rVV10": 0.1, "r²SCAN": 0.1, "PBEsol": 0.1, "LDA": 0.1, "HSE06": 0.2, "methods_agree_on_the_sign": "too close to tell"}}, "r²SCAN+rVV10_structure_of_the_polar_phase": {"cell_A": [[10.541, 0.0, 0.0], [0.0, 10.121, 0.0], [0.0, 0.0, 10.166]], "fractional_positions": {"Lu": "0.9859 0.9915 0.9995", "Zr": "0.9839 0.9916 0.5002; 0.0160 0.7590 0.7499; 0.0139 0.7600 0.2497; 0.9850 0.4918 0.9998; 0.9851 0.4911 0.5000; 0.0165 0.2565 0.7487; 0.0164 0.2580 0.2487; 0.7662 0.9903 0.7504; 0.7656 0.9921 0.2505; 0.7366 0.7602 0.0032; 0.7345 0.7587 0.5001; 0.7652 0.4918 0.2493; 0.7335 0.2568 0.0019; 0.7350 0.2583 0.4992; 0.4850 0.9910 0.9993; 0.4843 0.9930 0.5001; 0.5138 0.7580 0.7481; 0.5151 0.7596 0.2499; 0.4844 0.4920 0.0005; 0.4841 0.4933 0.4993; 0.5159 0.2581 0.7515; 0.5143 0.2591 0.2507; 0.2649 0.9900 0.7510; 0.2648 0.9912 0.2491; 0.2344 0.7587 0.9995; 0.2335 0.7585 0.4988; 0.2659 0.4899 0.7501; 0.2650 0.4923 0.2503; 0.2331 0.2586 0.0020; 0.2353 0.2583 0.4995", "Ta": "0.7669 0.4904 0.7508", "O": "0.8645 0.8495 0.8710; 0.8836 0.8554 0.6237; 0.8657 0.8570 0.3763; 0.8774 0.8504 0.1282; 0.9293 0.5839 0.8118; 0.8119 0.5874 0.5785; 0.9315 0.5918 0.3228; 0.8160 0.5887 0.0677; 0.8593 0.3607 0.8707; 0.8827 0.3587 0.6269; 0.8650 0.3573 0.3749; 0.8842 0.3571 0.1232; 0.9301 0.0921 0.8114; 0.8142 0.0894 0.5671; 0.9337 0.0906 0.3200; 0.8121 0.0932 0.0742; 0.6170 0.8874 0.8739; 0.6339 0.8943 0.6240; 0.6156 0.8938 0.3750; 0.6323 0.8960 0.1244; 0.6865 0.6478 0.8129; 0.5646 0.6621 0.5668; 0.6837 0.6600 0.3195; 0.5678 0.6600 0.0684; 0.6200 0.3990 0.8713; 0.6404 0.3987 0.6290; 0.6153 0.3948 0.3762; 0.6329 0.3941 0.1248; 0.6813 0.1580 0.8217; 0.5655 0.1636 0.5695; 0.6823 0.1611 0.3200; 0.5631 0.1624 0.0678; 0.3674 0.8544 0.8740; 0.3839 0.8559 0.6243; 0.3654 0.8566 0.3744; 0.3853 0.8560 0.1239; 0.4338 0.5905 0.8193; 0.3155 0.5906 0.5696; 0.4335 0.5911 0.3196; 0.3175 0.5906 0.0693; 0.3678 0.3555 0.8745; 0.3868 0.3570 0.6242; 0.3657 0.3571 0.3746; 0.3829 0.3564 0.1249; 0.4343 0.0886 0.8177; 0.3158 0.0898 0.5691; 0.4340 0.0903 0.3197; 0.3166 0.0885 0.0680; 0.1210 0.8897 0.8705; 0.1331 0.8935 0.6234; 0.1149 0.8947 0.3745; 0.1375 0.8889 0.1272; 0.1804 0.6547 0.8200; 0.0643 0.6601 0.5682; 0.1823 0.6598 0.3195; 0.0636 0.6608 0.0669; 0.1145 0.3919 0.8746; 0.1351 0.3941 0.6241; 0.1155 0.3943 0.3748; 0.1337 0.4002 0.1246; 0.1834 0.1588 0.8197; 0.0655 0.1617 0.5681; 0.1849 0.1604 0.3201; 0.0702 0.1677 0.0737"}}, "notes_on_the_results": {"doubts": ["The methods disagree widely on the tetragonal phase's mean static permittivity: from 42.3 to 87.7."]}, "run_times": ["one phase's search with PET-MAD, and its r²SCAN+rVV10 relaxations in our DFT code, 6 runs (96 atoms): 154 to 534 s each on 8 vCPUs (AMD EPYC).", "r²SCAN+rVV10 relaxations and responses to fields and strains, for 3 phases, in our DFT code (96 atoms): 4,575 s on 16 vCPUs (AMD EPYC).", "the phases relaxed again in r²SCAN, in our DFT code, with steps from PET-MAD (96 atoms): 244 s on 8 vCPUs (AMD EPYC).", "r²SCAN relaxations and responses to fields and strains, for 3 phases, in our DFT code (96 atoms): 1,482 s on 16 vCPUs (AMD EPYC).", "the phases relaxed again in PBEsol, in our DFT code, with steps from PET-MAD (96 atoms): 123 s on 8 vCPUs (AMD EPYC).", "PBEsol relaxations and responses to fields and strains, for 3 phases, in our DFT code (96 atoms): 1,284 s on 16 vCPUs (AMD EPYC).", "the phases relaxed again in LDA, in our DFT code, with steps from PET-MAD (96 atoms): 168 s on 8 vCPUs (AMD EPYC).", "LDA relaxations and responses to fields and strains, for 3 phases, in our DFT code (96 atoms): 1,092 s on 16 vCPUs (AMD EPYC).", "HSE06 relaxations and responses to fields and strains, for 3 phases, in our DFT code (96 atoms): 443 s on one H200."]}